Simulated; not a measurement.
{"formula": "CsH3P2O6", "space_group": "P-1", "property": "dielectric response", "method": {"name": "r²SCAN perturbation theory, at 0 K", "program": "dft"}, "notes": ["Any group that turns in the real crystal, and would add to the static permittivity, is held here in one orientation.", "The indices and the reflectance, at normal incidence, hold well below the gap and above the vibrations, and the polarisability is by Clausius and Mossotti's relation. A single permittivity is a mean over directions, and the single index and the reflectance follow from the mean electronic permittivity. The principal indices are listed lowest first, and the birefringence is their spread.", "Tensors have x along a and y in the plane of a and b, and a Born tensor is that of the atom at its site's listed position, with a row for each direction of the field. An element's sites are numbered in the structure's order.", "The listed frequencies are harmonic, at Γ and transverse, with each degenerate set given once. Stability away from Γ wasn't calculated.", "The remaining notes are on the crystal's structure and ground state.", "The gap in r²SCAN is typically 20 to 30% too narrow, by our tests."], "caution": "Some of these results are doubtful; see the notes after them.", "structure": {"cell": {"a": 7.468, "b": 7.588, "c": 7.822, "alpha": 88.66, "beta": 64.75, "gamma": 61.62}, "sites": [["Cs", "2i", 0.0403, 0.3026, 0.2704], ["H", "2i", 0.0901, 0.7945, 0.2584], ["H", "2i", 0.3841, 0.2107, 0.8257], ["H", "2i", 0.4585, 0.7097, 0.6775], ["P", "2i", 0.3482, 0.0323, 0.6356], ["P", "2i", 0.4552, 0.5712, 0.1435], ["O", "2i", 0.1384, 0.2105, 0.6382], ["O", "2i", 0.2398, 0.7944, 0.1977], ["O", "2i", 0.3446, 0.41, 0.876], ["O", "2i", 0.3353, 0.8346, 0.6458], ["O", "2i", 0.3828, 0.4503, 0.2873], ["O", "2i", 0.4002, 0.0672, 0.8009]], "relaxed_in": "r²SCAN", "starting_structure": "a calculated one from the Materials Project"}, "values": {"static_permittivity": 7.91, "electronic_permittivity": 2.4, "ionic_permittivity": 5.52, "refractive_index": 1.55, "principal_refractive_indices": [1.533, 1.552, 1.559], "birefringence": 0.026, "reflectance_below_the_gap": 0.046, "electronic_polarisability_Å3_per_formula_unit": 13.0, "static_permittivity_tensor": [[6.29, -0.3, 0.6], [-0.3, 11.4, -0.72], [0.6, -0.72, 6.01]], "electronic_permittivity_tensor": [[2.42, 0.01, -0.02], [0.01, 2.41, 0], [-0.02, 0, 2.36]], "born_charges_e": [{"site": "Cs", "mean": 1.33, "tensor": [[1.36, -0.03, -0.01], [0.03, 1.34, -0.03], [-0.04, 0, 1.31]]}, {"site": "H1", "mean": 0.85, "tensor": [[1.64, 0.03, -0.66], [-0.48, 0.28, 0.21], [-0.71, -0.03, 0.62]]}, {"site": "H2", "mean": 0.99, "tensor": [[0.99, 1.21, 0.31], [0.7, 1.47, 0.35], [0.38, 0.7, 0.5]]}, {"site": "H3", "mean": 1.06, "tensor": [[0.52, -0.42, 0.13], [-1.03, 2.18, -0.49], [0.39, -0.72, 0.46]]}, {"site": "P1", "mean": 2.69, "tensor": [[2.69, -0.26, 0.36], [0.18, 2.93, 0.18], [0.07, -0.12, 2.47]]}, {"site": "P2", "mean": 2.7, "tensor": [[2.86, -0.12, -0.25], [0.35, 2.66, -0.29], [-0.11, 0.04, 2.58]]}, {"site": "O1", "mean": -1.59, "tensor": [[-2.02, 0.61, 0.36], [0.71, -1.58, -0.22], [0.46, -0.07, -1.17]]}, {"site": "O2", "mean": -1.5, "tensor": [[-1.68, 0.45, 0.52], [0.56, -1.64, -0.46], [0.5, -0.45, -1.18]]}, {"site": "O3", "mean": -1.66, "tensor": [[-2.39, -0.69, -0.2], [-0.61, -1.44, -0.11], [-0.33, -0.3, -1.15]]}, {"site": "O4", "mean": -1.61, "tensor": [[-1.23, -0.23, 0.07], [-0.09, -2.66, 0.41], [0.03, 0.58, -0.94]]}, {"site": "O5", "mean": -1.68, "tensor": [[-1.13, 0.02, 0.14], [0.15, -2.16, 0.83], [0.05, 0.76, -1.76]]}, {"site": "O6", "mean": -1.58, "tensor": [[-1.61, -0.6, -0.76], [-0.47, -1.39, -0.38], [-0.69, -0.39, -1.74]]}], "infrared_active_frequencies_cm-1": [60, 64, 70, 78, 108, 136, 145, 157, 166, 205, 229, 290, 375, 405, 433, 474, 491, 524, 874, 880, 919, 986, 1015, 1082, 1085, 1128, 1173, 1278, 1297, 1345, 1785, 2164, 2836], "permittivity_that_each_adds": [1.0, 0.54, 0.3, 0.02, 0.03, 0.14, 0.28, 0.19, 0.24, 0.42, 0.21, 0.49, 0.27, 0.03, 0.28, 0.12, 0.02, 0.1, 0.03, 0.02, 0.01, 0.19, 0.12, 0.02, 0.02, 0.05, 0.03, 0.02, 0.01, 0.01, 0.17, 0.1, 0.05], "other_optical_frequencies_cm-1": [44, 52, 56, 60, 73, 96, 145, 156, 241, 258, 262, 278, 285, 327, 361, 410, 449, 515, 530, 636, 645, 889, 935, 977, 1005, 1048, 1075, 1092, 1124, 1168, 1279, 1300, 1347, 1818, 2233, 2875], "highest_polar_longitudinal_frequency_cm-1": 2920}, "ground_state": {"method": "r²SCAN", "program": "dft", "energy_above_hull_meV_per_atom": 38, "magnetic_order": "none"}, "notes_on_the_results": {"notes": ["Of the 5.52 that the ions add to the mean permittivity, 1.00 comes from the vibration at 60 cm⁻¹ (kinetic energy 52% Cs, 29% O and 17% P), 0.54 from that at 64 cm⁻¹ (52% Cs, 30% O and 17% P) and 0.49 from that at 290 cm⁻¹ (86% O). The polar vibrations' mean frequency, weighted by what each adds and taken over inverse squares, is 101 cm⁻¹.", "The lowest optical vibration's kinetic energy is 89% Cs, and the highest one's 93% H.", "A proton lies in a short hydrogen bond, which harmonic vibrations describe poorly.", "The structure's symmetry forbids piezoelectricity."], "on_the_method": {"known_error": "In our tests against measurements, in r²SCAN, electronic permittivities of main-group and closed-shell compounds were typically 4% too high (65 crystals), and static ones under 20 were 4% off (85, mostly measured at room temperature), but no tested crystal was molecular or hydrogen-bonded."}}, "run_times": {"this_property": ["r²SCAN DFPT Γ-point phonons, permittivity and Born charges with their ground state (24 atoms, 3×3×3 k-mesh, further k-points of its own for the field's response): 52 s on 16 vCPUs (Intel Xeon)."]}}